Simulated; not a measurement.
{"formula": "Cu2CdSnSe4", "space_group": "I-42m", "property": "lattice thermal conductivity", "of": {"temperature_K": 300}, "method": {"name": "the phonons' Boltzmann equation with three-phonon, four-phonon and isotope scattering but none by electrons, and wave-like tunnelling between branches, on forces from r²SCAN", "program": "The DFT code, phono3py 4.13 and FourPhonon 1.3, with our own scripts for the force constants", "known_error": "In our test of r²SCAN near 300 K on 7 crystals with such strongly damped phonons, it was typically a factor of 1.4 from the measured value, and mostly too low. None of those was a metal or a magnet, or held hydrogen."}, "notes": ["The conductivity is a mean over directions, for the perfect lattice as it is at 0 K, whether or not that survives to this temperature.", "The force constants were fitted to the forces in 140 randomly displaced supercells, without the long-range forces of Born charges, which need a gap.", "In r²SCAN the crystal has no gap, or one of under 0.1 eV. Heat that electrons carry, which is most of a good metal's, is left out, and so is their scattering of phonons. In our test, InAs, InSb and black phosphorus, whose calculated gaps are under 0.1 eV, came within 13% of their measured conductivities. Cu, TiC and θ-TaN came within 15% of the lattice's part in published calculations that have that scattering, but W was 4 times as high. Al was about 2 to 3.5 times as high as published even without it. TiN, HfN, TaC and NbC, which were checked for their high values, were 4 to 9 times as high as published lattice parts.", "The strongest bonds set the cubic forces' share, which says little of a loosely held atom.", "The carriers' medians are weighted by the heat that each mode carries, and that of the free path needn't be the product of the other two. These medians follow whichever modes still carry the heat, so more scattering can raise them.", "Branches are counted from the lowest at each wavevector.", "The phonons' mesh has 1,210 wavevectors, and a listed mode's share of the heat is that of all its equivalent wavevectors together. The modes nearest Γ also stand for the longer waves that the mesh misses, so their shares, and those of the lowest frequencies, depend on the mesh. The four-phonon rates are sampled at random, so the lifetime and share of a mode that is scattered mostly that way can be far off.", "Tunnelling between branches is in the conductivity, and is left out of the shares of the heat and of the medians. Tunnelling isn't calculated again for any figure in grains, with one isotope or without four-phonon scattering.", "The grains' walls are taken to scatter every phonon.", "The heat capacity and the diffusivity too are the vibrations' alone.", "The supercells' electrons are smeared by 0.2 eV, which weakens any anomaly that comes from the Fermi surface.", "Wavevectors q are in the reciprocal axes of the conventional cell.", "The values leave out spin–orbit coupling.", "The remaining notes are on the crystal's structure and ground state.", "r²SCAN puts Cu's and Ag's filled d levels too high, so such a compound's gap is typically 0.6 to 1.1 eV too narrow, and can close."], "caution": "Some of these results are doubtful; see the notes after them.", "structure": {"cell": {"a": 5.853, "c": 11.467}, "sites": [["Cu", "4d", 0, 0.5, 0.25], ["Cd", "2a", 0, 0, 0], ["Sn", "2b", 0, 0, 0.5], ["Se", "8i", 0.2441, 0.2441, 0.3595]], "relaxed_in": "r²SCAN", "starting_structure": "a measured one from the Crystallography Open Database"}, "values": {"conductivity_W_per_m_K": 5.5, "conductivity_by_axis_W_per_m_K": {"a": 5.8, "b": 5.8, "c": 4.9}, "isotopically_pure_conductivity_W_per_m_K": 5.5, "conductivity_in_100_nm_grains_W_per_m_K": 2.2, "lattice_thermal_diffusivity_mm2_per_s": 3.4, "isochoric_heat_capacity_MJ_per_m3_K": 1.62, "heat_carriers": {"median_free_path_nm": 230, "median_speed_km_per_s": 2.0, "median_lifetime_ps": 110, "percent_of_heat_capacity_that_carries_half_the_heat": 0.42}, "frequency_below_which_heat_is_carried_cm-1": {"50%": 25, "90%": 66}, "percent_of_heat_by_frequency_cm-1": {"0 to 20": 30, "20 to 30": 32, "30 to 40": 19, "40 to 50": 5, "50 to 60": 2, "60 to 70": 3, "70 to 80": 3, "80 to 90": 3, "over 90": 4}, "percent_of_heat_by_branch": {"1": 35, "2": 29, "3": 23, "4": 1, "5": 1, "6": 2, "7 to 24": 10}, "modes_that_carry_the_most_heat": [{"branch": 3, "at": "q = (1/11, 0, 0)", "equivalent_wavevectors": 4, "frequency_cm-1": 19, "speed_km_per_s": 3.7, "lifetime_ps": 220, "percent_of_heat": 6.9}, {"branch": 3, "at": "q = (0, 0, 1/5)", "equivalent_wavevectors": 2, "frequency_cm-1": 21, "speed_km_per_s": 3.6, "lifetime_ps": 250, "percent_of_heat": 4.4}, {"branch": 3, "at": "q = (1/11, 0, 1/5)", "equivalent_wavevectors": 8, "frequency_cm-1": 31, "speed_km_per_s": 3.8, "lifetime_ps": 70, "percent_of_heat": 4.2}, {"branch": 3, "at": "q = (1/11, 1/11, 0)", "equivalent_wavevectors": 4, "frequency_cm-1": 30, "speed_km_per_s": 4.0, "lifetime_ps": 120, "percent_of_heat": 3.7}, {"branch": 2, "at": "q = (1/11, 0, 1/5)", "equivalent_wavevectors": 8, "frequency_cm-1": 18, "speed_km_per_s": 2.2, "lifetime_ps": 170, "percent_of_heat": 3.5}, {"branch": 1, "at": "q = (1/11, 0, 0)", "equivalent_wavevectors": 4, "frequency_cm-1": 12, "speed_km_per_s": 2.2, "lifetime_ps": 290, "percent_of_heat": 3.2}, {"branch": 2, "at": "q = (1/11, 0, 0)", "equivalent_wavevectors": 4, "frequency_cm-1": 12, "speed_km_per_s": 2.3, "lifetime_ps": 260, "percent_of_heat": 3.0}, {"branch": 1, "at": "q = (1/11, 0, 1/5)", "equivalent_wavevectors": 8, "frequency_cm-1": 12, "speed_km_per_s": 1.5, "lifetime_ps": 290, "percent_of_heat": 2.8}], "heat_capacity_weighted_anharmonic_linewidth_percent_of_frequency": 4.4, "cubic_forces_at_classical_thermal_displacements_percent_of_harmonic": 23, "four_phonon_percent_of_heat_carrying_phonons_scattering": 22, "tunnelling_percent_of_conductivity": 2}, "measured": ["The measured thermal conductivity of the lattice is 2.9 W/(m K), at room temperature, by laser flash, on a polycrystal (Wang et al., Scientific Reports, 2015).", "Defects scatter too, so a real sample's value tends to lie below a perfect crystal's.", "Measured: thermal conductivity 1.01 W/(m K) (stannite, 298 K).", "Measured: thermal conductivity 2.9 W/(m K) (polycrystal, 295 K, laser flash).", "Measured: thermal conductivity 1.01 W/(m K)."], "ground_state": {"method": "r²SCAN", "program": "dft", "energy_above_hull_meV_per_atom": 7, "magnetic_order": "none"}, "notes_on_the_results": {"notes": ["The conductivity would be 29% higher without four-phonon scattering, and unchanged in the relaxation-time approximation.", "Our own correction for the longest sound waves, which phono3py's mesh samples poorly, gives 16% of the conductivity.", "At 300 K its phonons are strongly damped. Heat then also shifts their frequencies, which is left out, and can change the value by a third or more.", "A separate calculation of its harmonic spectrum, by frozen waves, found no imaginary mode at its own wavevectors."]}, "run_times": {"this_property": ["Drawing of randomly displaced supercells: 2 s on 4 vCPUs (AMD EPYC).", "r²SCAN single point, 144 runs: from 18 s (24 atoms, 32 k-points) to 82 s (40 atoms, 60 k-points) on 16 vCPUs, summing to 77 min.", "phono3py and FourPhonon, phonon Boltzmann transport with three-phonon scattering and randomly sampled four-phonon processes, after a fit of force constants to given forces (8 atoms, 1,210 three-phonon q-points): 3.1 min on 16 vCPUs (AMD EPYC).", "Together these used 21 vCPU-hours."]}}